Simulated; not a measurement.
{"formula": "MnAl2AsO8", "space_group": "Cmmm", "property": "relaxed structure and formation energy", "method": {"name": "r²SCAN+U (U = 1.7 eV on Mn)", "program": "dft", "known_error": "On oxides and halides with a U in our tests, it missed measured formation enthalpies by 0.03 eV per atom and volumes by 1% on average. Its competing phases and elements may have used any of our builds. Put on one zero, their energies agreed within 0.13 meV per atom in nine of ten, but about one magnetic run in fifty ended in another state."}, "notes": ["A learned potential took the relaxation's first steps, and DFT finished it. No distortion of lower symmetry was looked for, except any that an order of spins or orbitals brings, so the crystal may be unstable against one.", "The hull is built from a list of measured and predicted phases of these elements, in the same method. Most of those were relaxed by a learned potential and then loosely by DFT, which in a few left the potential's cell as it was.", "The energies of the metals with a U, and of O₂, F₂ and Cl₂, each have a shift that is fitted to measured formation enthalpies.", "The states at the Fermi level are averaged over about 0.1 eV.", "A label such as O1 counts that element's sites, in the structure's order.", "Our list of phases has no other structure of this formula, so none was compared.", "r²SCAN+U can choose the wrong magnetic order, or give one to a crystal that really has none."], "caution": "Some of these results are doubtful; see the notes after them.", "values": {"formation_energy_eV_per_atom": -2.238, "energy_above_hull_meV_per_atom": 67, "band_gap_eV": 0.0, "states_at_fermi_level_per_eV_per_atom": 0.26, "unenhanced_sommerfeld_coefficient_mJ_per_K2_per_mol_of_atoms": 0.61, "density_g_per_cm3": 4.76, "volume_Å3_per_atom": 9.06, "magnetic_order": "ferromagnetic", "kind_of_order_is_decided_in_this_method": false, "net_moment_μB_per_formula_unit": 2.37, "dimensions_of_bonding": 3, "is_polar": false, "nearest_neighbours_Å": {"As–O": 1.82, "Mn–O": 1.85, "Al–O": 1.86}, "neighbours": {"Mn": "6 O (2 at 1.85 and 4 at 1.90 Å) [MnO₆ octahedron, angles 79 to 101°]", "Al": "6 O (2 at 1.86, 2 at 1.87 and 2 at 1.93 Å) [AlO₆ octahedron, angles 79 to 99°]", "As": "6 O (2 at 1.82 and 4 at 1.84 Å) [AsO₆ octahedron, angles 82 to 98°]", "O1": "1 Mn at 1.85 Å and 2 Al at 1.86 Å", "O2": "1 As at 1.82 Å and 2 Al at 1.87 Å", "O3": "1 As at 1.84 Å, 1 Mn at 1.90 Å and 1 Al at 1.93 Å"}, "shortest_distances_of_other_pairs_Å": {"Al–Al": 2.83, "Mn–Al": 3.36}, "lowest_mixture_of_other_formulas": [{"formula": "MnAlAsO6", "space_group": "P4_2nm", "share_of_atoms": 0.75, "formation_energy_eV_per_atom": -2.13, "structure_is_from": "our own calculations"}, {"formula": "Al2O3", "space_group": "R-3c", "share_of_atoms": 0.208, "formation_energy_eV_per_atom": -3.397, "structure_is_from": "the Materials Project"}, {"formula": "O2", "share_of_atoms": 0.042}], "energy_above_that_mixture_meV_per_atom": 67}, "structure": {"cell": {"a": 6.084, "b": 6.273, "c": 5.696}, "sites": [["Mn", "2a", 0, 0, 0], ["Al", "4l", 0, 0.5, 0.2516], ["As", "2d", 0, 0, 0.5], ["O", "4g", 0.3046, 0, 0], ["O", "4h", 0.2989, 0, 0.5], ["O", "8n", 0, 0.1927, 0.2572]], "relaxed_in": "r²SCAN+U (U = 1.7 eV on Mn)", "before_relaxation": {"source": "a calculated one from the Alexandria database", "space_group": "Cmmm", "cell": {"a": 6.167, "b": 6.369, "c": 5.779}, "sites": [["Mn", "2a", 0, 0, 0], ["Al", "4l", 0, 0.5, 0.2508], ["As", "2d", 0, 0, 0.5], ["O", "4g", 0.3071, 0, 0], ["O", "4h", 0.3011, 0, 0.5], ["O", "8n", 0, 0.193, 0.2581]]}}, "notes_on_the_results": {"notes": ["Through its 6 O, Mn shares edges with 2 As, and corners with 8 Al. Through its 6 O, Al shares edges with 2 Al, and corners with 4 Mn and 4 As. Through its 6 O, As shares edges with 2 Mn, and corners with 8 Al.", "The formation energy is relative to Mn's fitted energy, fcc Al, black As (not its usual form) and O₂'s fitted energy.", "The magnetic order is undecided, since the lowest states are too close to rank with confidence.", "Occupations of the d shells' natural orbitals, out of 1 for each spin, with U = 1.7 eV on Mn: Mn, majority 0.99 × 2, 0.94, 0.49 × 2 and minority 0.34, 0.33, 0.15, 0.14, 0.06.", "The electrons with a U may settle in several states, and this is the lowest that a search found in this cell.", "Its Fermi level lies about 0.7 eV below a gap of about 1.5 eV, with 1 hole between them for every 12 atoms.", "The crystal comes out as a metal with its U, which suits insulators: a U favours moments, and an order of charges or orbitals that would open a gap can be missed."]}, "run_times": {"relaxation_and_ground_state": ["The learned potential PET-OMat, first guess at the structure, which DFT may not use (12 atoms): 13 s on 4 vCPUs (Intel Xeon).", "r²SCAN+U single point, 17 runs (12 atoms): from 9 s (96 k-points, spin-polarised) to 23 s (256 k-points, spin-polarised, light settings) on 4 vCPUs, summing to 4.2 min.", "r²SCAN+U single point, 11 runs (spin-polarised): from 8 s (24 atoms, 128 k-points, light settings) to 21 s (24 atoms, 384 k-points) on 16 vCPUs (AMD EPYC), summing to 2.2 min.", "r²SCAN+U search for the lowest filling of the orbitals, 2 runs (12 atoms, 32 k-points, spin-polarised, light settings): 11 to 14 s each on 4 vCPUs.", "r²SCAN+U relaxation (12 atoms, 360 k-points, spin-polarised, 6 steps): 18 s on 16 vCPUs (AMD EPYC).", "r²SCAN+U single point with band energies (12 atoms, 768 k-points, bands at 337 k-points, spin-polarised): 18 s on 16 vCPUs (AMD EPYC).", "Together these used 64 vCPU-minutes."]}}